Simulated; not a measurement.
{"formula": "BiSbO4", "space_group": "C2/c", "property": "the optical frequencies, with the atoms that move in each", "method": {"name": "lattice dynamics at Γ, starting from the crystal as relaxed in BLYP", "program": "our DFT code", "run_in": "BLYP", "as_run": ["Our DFT code calculated the vibrations at Γ by perturbation theory in BLYP, for the relaxed crystal."], "in_general": "The harmonic frequencies at the zone centre of the primitive cell are calculated in the ground state's own method and magnetic order, for a metal or an insulator. They leave out the longitudinal shift, anharmonicity and the rest of the zone, so they can't show that a crystal is stable. Against 15 or more crystals' measurements, r²SCAN's and HSE06's highest frequency was typically 2 or 3% off, more if soft. Our DFT code gives the force constants, or VASP the forces on displaced atoms, from which our own scripts take them. The scripts impose the crystal's symmetry and the acoustic sum rule, and find the modes."}, "notes": ["Our DFT code calculated the vibrations at Γ by perturbation theory in BLYP, for the relaxed crystal."], "values": {"lowest_optical_vibration_at_Γ_in_cm⁻¹": 57, "highest_vibration_at_Γ_without_the_longitudinal_shift_in_cm⁻¹": 678}, "structure": {"cell": {"a": 12.331, "b": 5.025, "c": 5.776, "beta": 101.74}, "sites": [["Bi", "4e", 0, 0.2275, 0.25], ["Sb", "4c", 0.25, 0.25, 0], ["O", "8f", 0.0965, 0.0932, 0.9571], ["O", "8f", 0.1883, 0.507, 0.7273]], "relaxed_in": "BLYP", "starting_structure": "a measured one from the Crystallography Open Database"}, "notes_on_the_results": {"notes": ["Optical vibrations at Γ in cm⁻¹, each with the element that has the largest share of its kinetic energy: 57 (100% Bi), 81 (44% Bi), 91 (99% O), 109 (48% Sb), 131 (96% Bi), 132 (97% Bi), 152 (43% O), 188 (70% O), 192 (97% O), 194 (74% Sb), 212 (98% O), 232 (79% O), 237 (85% O), 245 (76% Sb), 247 (76% Sb), 285 (64% O), 328 (100% O), 343 (100% O), 346 (82% O), 351 (99% O), 353 (100% O), 369 (58% O), 411 (100% O), 423 (100% O), 459 (92% O), 496 (100% O), 521 (100% O), 531 (95% O), 538 (93% O), 582 (97% O), 617 (97% O), 646 (100% O), 678 (100% O). In a polar crystal these are the transverse frequencies.", "Each element's frequency in cm⁻¹, if one of its atoms moved in every primitive cell, all in step, with the other atoms held, as a root mean square over sites and directions: Bi 115, Sb 233 and O 414. The root mean square of all the frequencies at Γ, with the three acoustic ones as zero, is 355 cm⁻¹."]}, "run_times": {"this_calculation": ["Our DFT code, BLYP DFPT Γ-point phonons with their ground state (12 atoms, 100 k-points): 29 s on 16 vCPUs (Intel Xeon)."]}}